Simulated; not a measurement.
{"formula": "Y2CuGa2", "space_group": "P4/mbm", "property": "magnetic ground state among collinear orders", "method": {"name": "r²SCAN", "program": "dft", "known_error": "On metals with no moment on V to Ni or in an f shell in our tests, it told rightly whether a magnet has a net moment or is an antiferromagnet in 4 of 7, gave moments to 7 of 18 that have no magnetic order, and made weak magnets' moments several times too large. Its competing phases and elements may have used any of our builds. Put on one zero, their energies agreed within 0.13 meV per atom in nine of ten, but about one magnetic run in fifty ended in another state."}, "notes": ["The moments are spins alone, and a site's is that within a sphere whose radius is about 0.4 of its atom's shortest bond."], "caution": "Some of these results are doubtful; see the notes after them.", "values": {"magnetic_order": "ferromagnetic", "kind_of_order_is_decided_in_this_method": false, "net_moment_μB_per_formula_unit": 0.28, "magnetisation_T": 0.032, "site_moments_μB": {"Y": 0.04}, "spin_polarisation_at_fermi_level_percent": -16, "list_of_orders": [{"order": "parallel spins", "energy_meV_per_magnetic_atom": 0}, {"order": "no moments", "energy_meV_per_magnetic_atom": 4.2}]}, "structure": {"cell": {"a": 6.824, "c": 4.485}, "sites": [["Y", "4g", 0.17, 0.67, 0], ["Cu", "2b", 0, 0, 0.5], ["Ga", "4h", 0.3637, 0.8637, 0.5]], "relaxed_in": "r²SCAN", "starting_structure": "a calculated one from the Alexandria database"}, "ground_state": {"method": "r²SCAN", "program": "dft", "energy_above_hull_meV_per_atom": 126}, "notes_on_the_results": {"notes": ["By their coarse meshes of k-points, the list's energies can be several meV off.", "The polarisation is averaged over about 0.1 eV, and is negative since it favours the minority spin.", "Another structure of this formula, one from Alexandria in space group C2/m, lies 110 meV per atom below the crystal.", "The magnetic order is undecided, since the lowest states are too close to rank with confidence. The values are for one of them. DFT often gives a metal weak moments that the real one lacks, so this one's may not be real.", "This is the lowest state found from seven collinear starts. The list's distances and energies, per Y, are from rougher runs with fewer k-points, on the structure relaxed from parallel spins. With the two compared states relaxed and with the full k-points, the best other state lies 0.6 meV per Y higher. Most of the moment lies outside the spheres of the atoms that count as magnetic, so these energies aren't couplings between those atoms' spins."]}}